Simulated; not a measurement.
{"formula": "CrMnAl2", "space_group": "P4mm", "property": "plasma frequency and Fermi velocity", "method": {"name": "r²SCAN", "program": "The DFT code and BoltzTraP2 26.3.1", "known_error": "In our tests on 28 metals, its plasma frequencies missed the measured ones by 13% in the median and were mostly too high, most of all in the magnets Fe and FeSn, at 1.7 and 2.6 times the measured."}, "notes": ["BoltzTraP2 interpolated the bands from 324 irreducible k-points. The sums over the Fermi surface are at 300 K, without spin–orbit coupling. The plasma frequency is Drude's, unscreened. All electrons are taken to have one mean free path λ, which isn't calculated. Correlations that make electrons heavier are left out.", "These are the figures of the magnetic order that is given, and can change much with that order.", "The remaining notes are on the crystal's structure and ground state.", "r²SCAN puts the magnetic metals Cr, Fe and Co too low in energy beside many of their compounds, so one that has been made can seem unstable, most of all where that element is among its competing phases.", "r²SCAN can give a metal moments that are too large, or that the real one lacks, and can choose the wrong order."], "values": {"plasma_frequency_eV": 3.23, "rms_fermi_velocity_1e5_m_per_s": 3.17, "resistivity_times_mean_free_path_1e-16_ohm_m2": 16.3, "lowest_plasma_frequency_eV": 1.8, "highest_plasma_frequency_eV": 3.75, "resistivity_times_mean_free_path_along_best_axis_1e-16_ohm_m2": 12.1, "resistivity_times_mean_free_path_along_worst_axis_1e-16_ohm_m2": 51.8, "spin_polarisation_of_current_percent": 26}, "structure": {"cell": {"a": 3.072, "c": 5.847}, "sites": [["Cr", "1a", 0, 0, 0], ["Mn", "1b", 0.5, 0.5, 0.2351], ["Al", "1a", 0, 0, 0.4792], ["Al", "1b", 0.5, 0.5, 0.7567]], "relaxed_in": "r²SCAN", "starting_structure": "a calculated one from the Alexandria database"}, "ground_state": {"method": "r²SCAN", "program": "dft", "energy_above_hull_meV_per_atom": 156, "magnetic_order": "ferrimagnetic"}, "notes_on_the_results": {"notes": ["The plasma frequency is 3.75 eV in the ab plane and 1.80 along c, with a root mean square of 3.23.", "The resistivity times λ is 12.1 × 10⁻¹⁶ Ω m² in the ab plane and 51.8 along c, with a harmonic mean of 16.3.", "The mean plasma frequency is 2.56 eV for the majority spin and 1.97 eV for the minority spin, which add in squares. In these sums the two spins have 0.38 and 0.17 states per eV and atom, with root-mean-square velocities of 3.03 and 3.47 × 10⁵ m/s. With one relaxation time, the current's spin polarisation is 26%, in favour of the majority spin."]}, "run_times": {"this_property": ["r²SCAN single point with band energies (4 atoms, 3,600 k-points, bands at 135 k-points, spin-polarised): 36 s on 4 vCPUs (AMD EPYC).", "r²SCAN single point with band energies, 2 runs (4 atoms, 3,600 k-points, spin-polarised): 13 s (bands at 320 k-points) and 14 s (bands at 324 k-points) on 16 vCPUs (AMD EPYC).", "BoltzTraP2, band interpolation and Boltzmann transport, 2 runs (4 atoms, 7 bands): 5 s (135 irreducible k-points) and 5 s (324 irreducible k-points) on 4 vCPUs (AMD EPYC).", "Together these used 10 vCPU-minutes."]}}